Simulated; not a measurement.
{"formula": "ScInO3", "space_group": "R-3", "property": "point defect", "of": {"defect": "Ho on In's site"}, "method": {"name": "r²SCAN supercell at one k-point, searched from several starting structures in PBEsol, corrected for its size, and set against HSE06's band edges, with the 4f electrons of Ho held in the core, as many as Ho³⁺ has", "program": "VASP 6.6.1, with our DFT code for the band edges and the permittivity, and pydefect 0.10.1 for the correction", "known_error": "This sort of defect wasn't checked systematically, but donors' levels deeper than 0.1 eV were 0.4 eV from measured ones on average, and anion vacancies' 0.6 eV; any level at which the 4f shell of Ho gains or loses an electron is missing, and so is any charge that needs one; formation energies were 0.5 eV off for Schottky and Frenkel pairs, nearly all in halides, and a like calculation of neutral oxygen vacancies was 0.8 eV off."}, "notes": ["Charges from +2 to −2 were calculated, in a supercell of 60 atoms whose images lie 9.6 Å apart. There, at one mean-value k-point, away from Γ, VASP relaxed 17 defect structures with PBEsol, and then, with r²SCAN, the best at each charge that the defect held. A relaxation stops, often at its first step in the second functional, once it is predicted to gain under 4 meV more in the first or 8 meV in the second, and that gain is counted. One that runs out of steps may have up to 50 meV left. The size correction (after Kumagai and Oba) uses a static permittivity of 14.4 to 16.0 by axis.", "The 4f electrons of Ho are held in the core, so any band edge, level or trapping that they would bring is left out.", "O₂ is taken as no richer than at 1000 K and 1 bar, and all else is at 0 K.", "An electron that might trap itself beside it wasn't sought. Only the nearest neighbours are listed, so longer bonds may be left out. HSE06 often makes so wide a gap too narrow, by a few tenths of an eV or, in the widest, by over 2 eV, so levels may lie further from one edge or both than is given, and one just inside the true gap may be missed. The edges' error also passes into the formation energies of charged states, and of those with a shallow or localised carrier.", "The remaining notes are on the crystal's structure and ground state.", "The gap in r²SCAN is typically 20 to 30% too narrow, by our tests."], "caution": "Some of these results are doubtful; see the notes after them.", "structure": {"cell": {"a": 5.418, "c": 14.408}, "sites": [["Sc", "6c", 0, 0, 0.1455], ["In", "6c", 0, 0, 0.3579], ["O", "18f", 0.0082, 0.3029, 0.7519]], "relaxed_in": "r²SCAN", "starting_structure": "a calculated one from the Open Quantum Materials Database"}, "values": {"host_band_gap_eV": 4.88, "stable_charges": [0], "transition_levels": [], "formation_energy_with_fermi_level_at_valence_band_top_eV": {"0": 0.18}, "formation_energy_with_fermi_level_in_mid_gap_eV": 0.18, "growth_for_these_energies": {"favours_the_defect": "most", "chemical_potentials_from_elements_at_0_K_eV": {"Ho": -5.26, "In": 0.0}, "in_equilibrium_with": ["the phases into which the crystal would decompose, in its place", "solid In₂O₃ from the Materials Project", "solid Sc₂O₃ from the Materials Project", "solid Ho₃ScO₆ from the Materials Project"]}}, "ground_state": {"method": "r²SCAN", "program": "our DFT code", "energy_above_hull_meV_per_atom": 37, "magnetic_order": "none"}, "notes_on_the_results": {"notes": ["Aligned by the mean electrostatic potential, HSE06's valence-band top lies 0.70 eV below r²SCAN's, and its conduction-band bottom 0.27 eV above r²SCAN's, whose gap is 3.91 eV with the supercell's settings. Unless it is said below, a deep level stays put while those edges move, so its depth changes by that edge's shift.", "At a charge of 0, it has 6 O at 2.18 to 2.33 Å, where In had 6 O at 2.13 to 2.26 Å. At a charge of +1 the defect has the localised hole. 64% of its orbital is on one O, with 8% on another O nearby. The first O's 2 bonds to Sc, of 2.05 to 2.19 Å, lengthen by 0.13 Å, its bond to In, of 2.13 Å, lengthens by 0.04 Å, and its bond to Ho, of 2.32 Å, lengthens by 0.13 Å.", "These energies put the crystal 37 meV per atom above its competing phases of other formulas, so it is taken as level with them, which narrows the chemical potentials' range or fixes them.", "The following capture's numbers are only for information, and aren't settled, since the energy of one of its two charges isn't. At a charge of +1 the defect can capture an electron from the conduction-band bottom, which frees 4.44 eV. The atoms then move, by 2.2 amu^½ Å in mass-weighted distance, and give 0.93 eV to phonons, so the emission peaks at 3.51 eV. Of that relaxation, 0.34 eV is the correction for the cell's size, mostly for the ions' polarisation beyond it. The motion and its forces are only those within the cell. By the forces that set off that motion, the phonons' mean energy is 51 meV, and so the Huang–Rhys factor is 18. That makes the band 0.51 eV wide at half its height in the cold, and 0.59 eV at 300 K. The two states' parabolas cross 3.3 eV up, which is the classical barrier to capture without light. Any error in HSE06's gap passes into these energies.", "A hole traps itself beside it by 0.44 eV, and in the perfect crystal by 0.43 eV, so the defect hardly binds it, and the energy and levels at a charge of +1 aren't counted.", "These numbers aren't settled, and are only for information. With the Fermi level at the valence-band top, the formation energy came out at 1.39 eV at a charge of +2 and −0.26 eV at +1. A localised carrier's energy is from an orbital of the distorted cell without it, and moves with its band edge from r²SCAN to HSE06. Counted from the valence-band top, the runs put the level (+1/0) at 0.44 eV."]}, "run_times": {"this_property": ["Our DFT code, r²SCAN single point (10 atoms, 98 k-points): 6 s on 4 vCPUs (Intel Xeon 6975P-C).", "Our DFT code, HSE06 single point with band energies (10 atoms, 50 k-points, bands at 2 k-points): 25 s on 16 vCPUs (AMD EPYC).", "Our DFT code, r²SCAN single point with band energies (10 atoms, 196 k-points, bands at 4 k-points): 4 s on 4 vCPUs (AMD EPYC 9R45).", "Our DFT code, r²SCAN DFPT Γ-point phonons, permittivity and Born charges with their ground state (10 atoms, 98 k-points, further k-points of its own for the field's response): 34 s on 4 vCPUs (Intel Xeon Platinum 8488C).", "pydefect, finite-size charge corrections, 19 runs: 2 to 4 s each on 4 vCPUs (AMD EPYC), summing to 46 s.", "Its runs, timed or not, include those on the perfect crystal, and any on an element, but not those behind its hull of competing phases."]}}